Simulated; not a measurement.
{"formula": "CaTi2O5", "space_group": "Pbam", "property": "point defect", "of": {"defect": "Li on Ca's site"}, "method": {"name": "HSE06 supercell at one k-point, with the atoms held where r²SCAN left them after a search in PBEsol, and corrected for its size", "program": "VASP 6.6.1, with our DFT code for the band gap and the permittivities, and pydefect 0.10.1 for the correction", "known_error": "Only two deep acceptors' levels were checked, which were 0.06 and 0.13 eV deeper than measured; it binds localised holes less deeply than our study in r²SCAN, by up to 2 eV in the widest gaps."}, "notes": ["Charges from +3 to −1 were calculated, in a supercell of 64 atoms whose images lie 9.6 Å apart. There, at one mean-value k-point, away from Γ, VASP relaxed 20 defect structures with PBEsol, and then, with r²SCAN, the best at each charge that the defect held. A relaxation stops, often at its first step in the second functional, once it is predicted to gain under 4 meV more in the first or 8 meV in the second, and that gain is counted. One that runs out of steps may have up to 50 meV left. The size correction (after Kumagai and Oba) uses a static permittivity of 15 to 44 by axis.", "This Li has no valence electron left to give once the defect's charge is −1, so at +3 the further holes are on the host's atoms. Only the nearest neighbours are listed, so longer bonds may be left out.", "In such a compound of Ti, HSE06's gap may be too wide as well as too narrow, and the levels' depths err with it.", "The remaining notes are on the crystal's structure and ground state.", "In a wide-gap oxide of Ti, V, Nb, Ta, Mo or W, the gap in r²SCAN is typically 0 to 15% below the measured edge of absorption, by our tests."], "caution": "Some of these results are doubtful; see the notes after them.", "values": {"host_band_gap_eV": 4.29, "stable_charges": [3, -1], "further_charges_may_be_stable": true, "transition_levels": [{"charges": "+3/-1", "above_valence_band_eV": 1.05, "below_conduction_band_eV": 3.24}]}, "structure": {"cell": {"a": 7.559, "b": 8.531, "c": 5.854}, "sites": [["Ca", "4g", 0.1362, 0.3353, 0], ["Ti", "4e", 0, 0, 0.2407], ["Ti", "4h", 0.1152, 0.6424, 0.5], ["O", "4f", 0, 0.5, 0.2871], ["O", "4g", 0.1566, 0.0564, 0], ["O", "4h", 0.1585, 0.0742, 0.5], ["O", "8i", 0.1046, 0.7946, 0.2606]], "relaxed_in": "r²SCAN", "starting_structure": "a guess, made by putting other elements into another crystal's structure, and relaxing or resizing it with learned potentials"}, "ground_state": {"method": "r²SCAN", "program": "our DFT code", "energy_above_hull_meV_per_atom": 0, "magnetic_order": "none"}, "notes_on_the_results": {"notes": ["VASP then ran HSE06 on five of the defect's structures and on the perfect cell, with the atoms held. Those are the states that were stable in r²SCAN or might become so, and the hybrid hasn't tested any other charge. The valence-band top is the perfect cell's highest level, moved by r²SCAN's step from its k-point to the true top, and the gap of 4.3 eV is HSE06's by our DFT code.", "As the Fermi level rises through the gap, the defect's charge goes from +3 to −1. (+3/−1) lies 1.05 eV above the valence-band top and 3.24 eV below the conduction-band bottom. It takes more than one electron at once (negative U), and there the charge +2 lies 0.10 eV higher, +1 lies 0.24 eV higher and 0 lies 0.06 eV higher.", "Counting from the valence-band top, the study from r²SCAN's energies, in the same gap, has (+3/0) at 0.82 eV; (0/−1) at 1.09 eV. That study's energy at a charge of 0 isn't plain r²SCAN's, whose self-interaction tends to spread a carrier. The trapped hole's energy is taken from its orbital, as calculated in the same structure without that carrier.", "At a charge of −1, it has 4 O at 1.98 to 2.34 Å, where Ca had 8 O at 2.38 to 2.62 Å (of which 4 O are now 3.10 to 3.27 Å away), and lies 0.8 Å off the site. At a charge of +3, it has 4 O at 1.91 to 2.07 Å, where Ca had 8 O at 2.38 to 2.62 Å (of which 4 O are now 2.75 to 2.98 Å away), and lies 0.7 Å off the site, and one O atom has moved 1.9 Å off its site, and two O have formed a bond of 1.47 Å.", "At a charge of +2, HSE06 leaves a force of 1.3 eV/Å, net of any in the perfect cell, on an atom of a localised state that misses being stable by 0.10 eV, so that state might gain up to some tenths of an eV by relaxing. With self-interaction taken out, the study in r²SCAN traps a hole 1.09 eV from the valence-band top, at a charge of 0. Methods can differ by half an eV or more on such a carrier, even on one structure."]}, "run_times": {"this_property": ["Our DFT code, r²SCAN single point (32 atoms, 24 k-points): 18 s on 4 vCPUs (AMD EPYC).", "Our DFT code, HSE06 single point with band energies (32 atoms, 16 k-points, bands at 4 k-points): 3.1 min on 16 vCPUs (AMD EPYC).", "Our DFT code, r²SCAN single point with band energies (32 atoms, 54 k-points, bands at 4 k-points): 24 s on 4 vCPUs (AMD EPYC).", "Our DFT code, r²SCAN DFPT Γ-point phonons, permittivity and Born charges with their ground state (32 atoms, 24 k-points, further k-points of its own for the field's response): 92 s on 16 vCPUs (AMD EPYC).", "pydefect, finite-size charge corrections, 35 runs: 2 to 3 s each on 4 vCPUs, summing to 80 s.", "Its runs, timed or not, include those on the perfect crystal, and the semilocal search for the defect's structures."]}}